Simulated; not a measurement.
{"formula": "BaCuIO6", "space_group": "P312", "property": "magnetic ground state among collinear orders", "method": {"name": "r²SCAN", "program": "dft", "known_error": "On insulators without a U in our tests, it told rightly whether a magnet has a net moment or is an antiferromagnet in 124 of 135, missed measured ordered moments by 0.4 μB on average, and gave an order to 9 of 22 that really have none. Its competing phases and elements may have used any of our builds. Put on one zero, their energies agreed within 0.13 meV per atom in nine of ten, but about one magnetic run in fifty ended in another state."}, "notes": ["The moments are spins alone, and a site's is that within a sphere whose radius is about 0.4 of its atom's shortest bond.", "The values with spin–orbit coupling rest on a further run, with no atom moved and the spins started along c. All the others leave it out.", "The nearest spins form triangles, whose three spins can't all be opposed. So a non-collinear order, which this search leaves out, may be lower."], "caution": "Some of these results are doubtful; see the notes after them.", "values": {"magnetic_order": "antiferromagnetic", "kind_of_order_is_decided_in_this_method": true, "net_moment_μB_per_formula_unit": 0.0, "site_moments_μB": {"Cu": [1.0, -1.0], "O": [0.16, -0.16, 0.13, -0.13]}, "with_spin_orbit": {"sizes_of_spin_moments_μB": {"Cu": 1.0, "O": 0.14}}, "without_it_on_the_same_k_points": {"sizes_of_spin_moments_μB": {"Cu": 1.0, "O": 0.14}}, "list_of_orders": [{"order": "the ground state's order (spins opposed in 2/3 of the Cu–Cu pairs at 5.16 Å and all at 5.80 Å)", "energy_meV_per_magnetic_atom": -3.8}, {"order": "spins opposed in 2/3 of the Cu–Cu pairs at 5.16 Å and none at 5.80 Å", "energy_meV_per_magnetic_atom": -3.7}, {"order": "spins opposed in none of the Cu–Cu pairs at 5.16 Å and all at 5.80 Å", "energy_meV_per_magnetic_atom": -0.3}, {"order": "parallel spins", "energy_meV_per_magnetic_atom": 0}]}, "structure": {"cell": {"a": 5.156, "c": 5.801}, "sites": [["Ba", "1a", 0, 0, 0], ["Cu", "1d", "1/3", "2/3", 0.5], ["I", "1f", "2/3", "1/3", 0.5], ["O", "6l", 0.3898, 0.0154, 0.6866]], "relaxed_in": "r²SCAN", "starting_structure": "a calculated one from the Alexandria database"}, "ground_state": {"method": "r²SCAN", "program": "dft", "energy_above_hull_meV_per_atom": 0}, "notes_on_the_results": {"notes": ["By their coarse meshes of k-points, the list's energies can be several meV off.", "Spins are opposed in 2/3 of the Cu–Cu pairs at 5.16 Å and in all at 5.80 Å. The spins form alternating (101) layers, 3.5 Å apart.", "This is the lowest state found from five collinear starts. The list's distances and energies, per Cu, are from rougher runs with fewer k-points, on the structure relaxed from parallel spins. With the full k-points, and relaxed only where that promised a gain, this state lies 3.9 meV per Cu below parallel spins. Relaxing this order promised next to no gain, so its structure is the one to which the parallel start relaxed. The list leaves out the state without moments, which lies at +685.", "Without a U, the gap in r²SCAN of a compound with moments on an open d shell can be several times too narrow."]}}